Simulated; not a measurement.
{"formula": "KGeIO6", "space_group": "P312", "property": "effective masses", "method": {"name": "r²SCAN without spin–orbit coupling or phonons, as the bare bands' conductivity masses, averaged over each edge's carriers at 300 K", "program": "The DFT code and BoltzTraP2 26.3.1", "known_error": "We have no test on bands as narrow as its holes', whose masses depend strongly on the functional, and whose real carriers often hop as small polarons, while in our tests the electrons' masses of 12 semiconductors were 8% off HSE06's."}, "notes": ["A carrier's mass is the harmonic mean over directions.", "The distance to the next band is the least at one k-point, among the states within 0.1 eV of the edge.", "Coordinates of k are in the reciprocal axes of the conventional cell.", "The remaining notes are on the crystal's structure and ground state.", "The gap in r²SCAN is typically 20 to 30% too narrow, by our tests."], "values": {"electron_mass_mₑ": 0.68, "electron_masses_by_direction_mₑ": {"in the ab plane": 0.55, "along c": 1.2}, "electron_density_of_states_mass_mₑ": 0.69, "effective_density_of_conduction_states_at_300_K_per_cm3": 1.4e+19, "conduction_bottom_at": "Γ", "distance_to_the_next_conduction_band_eV": 3.23, "hole_mass_mₑ": 19, "hole_masses_by_direction_mₑ": {"in the ab plane": 16, "along c": 35}, "hole_density_of_states_mass_mₑ": 34, "effective_density_of_valence_states_at_300_K_per_cm3": 4.9e+21, "valence_top_at": "near k = (0.46, −0.21, 0.29)", "distance_to_the_next_valence_band_eV": 0.01}, "structure": {"cell": {"a": 5.028, "c": 6.05}, "sites": [["K", "1a", 0, 0, 0], ["Ge", "1d", "1/3", "2/3", 0.5], ["I", "1f", "2/3", "1/3", 0.5], ["O", "6l", 0.3822, 0.002, 0.6764]], "relaxed_in": "r²SCAN", "starting_structure": "a calculated one, made by putting other elements into a structure from the Materials Project or the Crystallography Open Database and relaxing it with the learned potential PET-OMat"}, "ground_state": {"method": "r²SCAN", "program": "dft", "energy_above_hull_meV_per_atom": 6, "magnetic_order": "none"}, "run_times": {"this_property": ["r²SCAN single point with band energies, 3 runs (9 atoms, 81 k-points): from 14 s (bands at 1 k-point) to 17 s (bands at 55 k-points) on 4 vCPUs (Intel Xeon), summing to 47 s.", "r²SCAN single point with band energies, 3 runs (9 atoms, 81 k-points): from 6 s to 26 s (both of those: bands at 320 k-points) on 16 vCPUs, summing to 41 s.", "BoltzTraP2, band interpolation and Boltzmann transport (9 atoms, 4 bands, 273 irreducible k-points): 10 s on 4 vCPUs (AMD EPYC).", "Together these used 15 vCPU-minutes."]}}